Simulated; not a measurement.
{"formula": "WS2", "space_group": "P6_3/mmc", "property": "a dopant's or impurity's charge states, levels and formation energy", "of": {"defect": "interstitial B"}, "series": ["Guests between the atoms in WS2 (P6_3/mmc)", "B between the atoms in different crystals"], "results": {"r²SCAN+rVV10": {"method": {"name": "r²SCAN+rVV10 supercell at one k-point, searched from several starting structures in PBEsol, corrected for its size, and set against HSE06's band edges, with the energies of the states that are stable or nearly so from a larger supercell of 114 atoms at four k-points", "program": "VASP 6.6.1 for the supercells and the alignment of the band edges, and our DFT code for the host's permittivities, gap in HSE06 and competing phases, with our own scripts for the search, the relaxations and the size correction", "known_error": "As it's run here, against 10 measured levels of interstitials (all in Si or Ge), this method was 0.08 eV off on average, or 7% of the gap (18% at worst), where guessing mid-gap is 27% off. Any that it didn't find in the gap (2) count as at its edge. That passed our mark. The tests of the method as it's run here weren't blind: the calculation, and our rules for which values count, were refined after results on those cases had been seen, though nothing was fitted to them. Formation energies were checked only for 8 interstitial 3d metals in Si, and were 0.43 eV (16%) from measured ones on average, and mostly too low.", "formation_energies": "They are VASP's, all raised by 0.01 eV, which is our DFT code's difference from it on single points at a charge of −1, each with its own elements. That is because VASP's PAW files here are lighter."}, "values": {"host_band_gap_in_HSE06_eV": 1.58, "stable_charges": [1, 0, -1], "further_charges_may_be_stable": true, "transition_levels": [{"charges": "+1/0", "above_valence_band_eV": 0.38, "below_conduction_band_eV": 1.2}, {"charges": "0/-1", "above_valence_band_eV": 0.56, "below_conduction_band_eV": 1.02}], "formation_energy_with_fermi_level_at_valence_band_top_eV": {"+3": 3.85, "+2": 3.58, "+1": 3.54, "0": 3.92, "-1": 4.48}, "formation_energy_with_fermi_level_in_mid_gap_eV": 3.69, "growth_for_these_energies": {"favours_the_defect": "most", "chemical_potentials_from_elements_at_0_K_eV": {"B": -0.2}, "in_equilibrium_with": ["solid B₆S from our own calculations", "solid WB₂ from our own calculations"]}, "unpaired_electrons": {"+1": 0, "0": 1, "-1": 0}, "capture_of_a_carrier": {"check_of_the_relaxation_energy": {"method": "r²SCAN+rVV10 in VASP, on its own structures, corrected for each cell's size", "in_the_first_supercell_at_one_k_point_eV": 0.05, "in_114_atoms_with_four_k_points_eV": 0.04}, "charge_before": 0, "captures": "electron", "zero_phonon_line_eV": 1.02, "relaxation_energy_eV": 0.05, "mean_phonon_energy_meV": null, "huang_rhys_factor": null, "classical_barrier_to_nonradiative_capture_eV": null, "emission_peak_if_radiative_eV": 0.97, "emission_width_at_300_K_eV": 0.12}}, "bader_charges": {"method": "Bader's partition of r²SCAN+rVV10's density in our DFT code, on VASP's structures and spins, in units of e. They are usually much smaller than formal charges.", "by_the_cell's_charge": {"+1": {"guest": 0.61, "nearest_neighbours": [{"element": "W", "count": 1, "mean_charge": 1.34, "in_the_perfect_crystal": 1.46}, {"element": "S", "count": 1, "mean_charge": -0.98, "in_the_perfect_crystal": -0.73}]}, "0": {"guest": 0.36, "nearest_neighbours": [{"element": "S", "count": 1, "mean_charge": -0.86, "in_the_perfect_crystal": -0.73}]}, "−1": {"guest": 0.32, "nearest_neighbours": [{"element": "S", "count": 1, "mean_charge": -0.96, "in_the_perfect_crystal": -0.73}]}, "−2": {"guest": 0.2, "nearest_neighbours": [{"element": "S", "count": 1, "mean_charge": -0.93, "in_the_perfect_crystal": -0.73}]}}}, "second_code": {"method": "Our DFT code repeated the stable states in r²SCAN+rVV10 as single points on VASP's structures and spins, with its own PAW files and its own energies of the elements. It then searched each for a lower electronic state, with the spin free and the atoms held. The structures, the band edges, any change in a larger supercell and any hydrogen-like estimate are taken from the first calculation, so those aren't checked.", "levels_above_valence_band": {"(+1/0)": {"VASP_eV": 0.38, "dft_eV": 0.35, "difference_as_percent_of_the_gap": -1.5}, "(0/−1)": {"VASP_eV": 0.56, "dft_eV": 0.55, "difference_as_percent_of_the_gap": -0.8}}, "formation_energy_from_the_elements_in_mid_gap": {"VASP_eV": 3.48, "dft_eV": 3.49, "difference_as_percent": 0.2}, "search_by_charge": {"+1": "It found no state more than 0.05 eV lower.", "0": "It found no state more than 0.05 eV lower.", "−1": "It found no state more than 0.05 eV lower.", "−2": "It found no state more than 0.05 eV lower."}}, "g0w0": {"method": "Our DFT code ran G₀W₀ from r²SCAN, without spin–orbit coupling, on the host's own cell, with a k-mesh of 5×5×2, and on the defect's closed shells, with the supercell's 54 sites and one k-point. A closed shell's quasiparticle gives the level with the atoms held, and our own code corrects that for the cell's size, taking its charge as a point. It also adds the change that treating the layers as dielectric slabs makes to r²SCAN+rVV10's level in that cell. VASP's energy of the relaxation that follows is added where an electron leaves, and subtracted where one arrives. A level that takes several electrons at once is the mean of its steps. These levels weren't converged in the cell's size or checked against measurements, and a d or f level can depend strongly on the functional from which G₀W₀ starts.", "host's_gap_eV": 1.58, "levels": {"(+1/0)": {"r²SCAN+rVV10's_level_as_percent_of_HSE06's_gap": 24, "G₀W₀'s_level_above_its_valence_band_eV": 0.37, "as_percent_of_its_gap": 23, "steps": [{"from_charge": 1, "to_charge": 0, "G₀W₀'s_level_with_the_atoms_held_eV": 1.11, "r²SCAN+rVV10's_relaxation_energy_eV": 0.77, "change_in_a_larger_supercell_eV": 0.02}]}, "(0/−1)": {"r²SCAN+rVV10's_level_as_percent_of_HSE06's_gap": 36, "G₀W₀'s_level_above_its_valence_band_eV": 0.6, "as_percent_of_its_gap": 38, "steps": [{"from_charge": -1, "to_charge": 0, "G₀W₀'s_level_with_the_atoms_held_eV": 0.54, "r²SCAN+rVV10's_relaxation_energy_eV": 0.06}]}}}}, "HSE06": {"method": {"name": "HSE06 supercell at one k-point, with the atoms relaxed from where r²SCAN+rVV10 left them after a search in PBEsol, and corrected for its size, with r²SCAN+rVV10's changes of energy in a larger supercell of 114 atoms at four k-points", "program": "Our DFT code, after the semilocal runs in VASP 6.6.1, with our own scripts for the search, the relaxations and the size correction", "known_error": "As it's run here, against 9 measured levels of interstitials (all in Si or Ge), this method was 0.13 eV off on average, or 12% of the gap (28% at worst), where guessing mid-gap is 26% off. Any that it didn't find in the gap (2) count as at its edge. That missed our pass mark, since it lacked over a fifth of the levels. It gave no value for 1 more. The tests of the method as it's run here weren't blind: the calculation, and our rules for which values count, were refined after results on those cases had been seen, though nothing was fitted to them."}, "values": {"host_band_gap_eV": 1.59, "stable_charges": [1, 0, -1], "further_charges_may_be_stable": true, "transition_levels": [{"charges": "+1/0", "above_valence_band_eV": 0.36, "below_conduction_band_eV": 1.23}, {"charges": "0/-1", "above_valence_band_eV": 0.44, "below_conduction_band_eV": 1.15}], "capture_of_a_carrier": {"check_of_the_relaxation_energy": {"method": "r²SCAN+rVV10 in VASP, on its own structures, corrected for each cell's size", "in_the_first_supercell_at_one_k_point_eV": 0.05, "in_114_atoms_with_four_k_points_eV": 0.04}, "charge_before": 0, "captures": "electron", "zero_phonon_line_eV": 1.15, "relaxation_energy_eV": 0.05, "mean_phonon_energy_meV": null, "huang_rhys_factor": null, "classical_barrier_to_nonradiative_capture_eV": null, "emission_peak_if_radiative_eV": 1.11, "emission_width_at_300_K_eV": 0.11}}}, "DD-RSH-CAM": {"method": {"name": "DD-RSH-CAM supercell at one k-point, with the atoms relaxed from where r²SCAN+rVV10 left them after a search in PBEsol, and corrected for its size, with r²SCAN+rVV10's changes of energy in a larger supercell of 114 atoms at four k-points", "program": "Our DFT code, after the semilocal runs in VASP 6.6.1, with our own scripts for the search, the relaxations and the size correction", "known_error": "As it's run here, against 9 measured levels of interstitials (all in Si or Ge), this method was 0.23 eV off on average, or 20% of the gap (54% at worst), and mostly too high, where guessing mid-gap is 26% off. Any that it didn't find in the gap (2) count as at its edge. That missed our pass mark, since it lacked over a fifth of the levels. It gave no value for 1 more. The tests of the method as it's run here weren't blind: the calculation, and our rules for which values count, were refined after results on those cases had been seen, though nothing was fitted to them."}, "values": {"host_band_gap_eV": 1.62, "stable_charges": [1, 0, -1], "further_charges_may_be_stable": true, "transition_levels": [{"charges": "+1/0", "above_valence_band_eV": 0.41, "below_conduction_band_eV": 1.21}, {"charges": "0/-1", "above_valence_band_eV": 0.49, "below_conduction_band_eV": 1.12}], "capture_of_a_carrier": {"check_of_the_relaxation_energy": {"method": "r²SCAN+rVV10 in VASP, on its own structures, corrected for each cell's size", "in_the_first_supercell_at_one_k_point_eV": 0.05, "in_114_atoms_with_four_k_points_eV": 0.04}, "charge_before": 0, "captures": "electron", "zero_phonon_line_eV": 1.12, "relaxation_energy_eV": 0.05, "mean_phonon_energy_meV": null, "huang_rhys_factor": null, "classical_barrier_to_nonradiative_capture_eV": null, "emission_peak_if_radiative_eV": 1.08, "emission_width_at_300_K_eV": 0.12}}}}, "agreement": "The functionals r²SCAN+rVV10, HSE06 and DD-RSH-CAM agree that this defect can turn positive (a donor level) or negative (an acceptor level), and that it is stable at a charge of +1, 0 and −1. A level counts here however deep it is, and needn't dope the crystal. Further charges may be stable in each. Of the levels that can be compared, (0/−1) differs most: r²SCAN+rVV10, HSE06 and DD-RSH-CAM put it 35%, 28% and 30% of the way up their gaps, and differ by 7% of the gap. These results aren't independent: the hybrids start from r²SCAN+rVV10's structures and spins, or from each other's, and try no other charge, and r²SCAN+rVV10 takes HSE06's band edges.", "formation_energy_from_the_elements_in_mid_gap": {"about": "The guest comes from its element at 0 K, and any atom that it replaces returns to its own, so no compound limits their chemical potentials. The Fermi level is in the middle of HSE06's gap, and each method has its own lowest charge there. The elements have r²SCAN's structures and magnetic orders in each method, but for weak moments and moves worth under 0.05 eV, and any change that r²SCAN found in a larger supercell is added in each. Unless it's noted otherwise, the r²SCAN and rev-vdW-DF2 values are VASP's, shifted by our DFT code's difference from it on single points in r²SCAN. The HSE06 value comes from the same code and supercells as its levels, with no dispersion forces. The rev-vdW-DF2 value comes from single points in VASP on r²SCAN's structures and spins, at each charge within 0.5 eV of the lowest in r²SCAN. HSE06's and rev-vdW-DF2's formation energies haven't been checked against measurements.", "r²SCAN+rVV10": {"program": "VASP, shifted towards our DFT code", "charge": -1, "energy_eV": 3.49}, "HSE06": {"program": "our DFT code", "charge": -1, "energy_eV": 3.53, "by_charge_with_fermi_level_at_valence_band_top_eV": {"+1": 3.52, "0": 3.88, "−1": 4.32}}, "rev-vdW-DF2": {"program": "VASP, shifted towards our DFT code", "charge": -1, "energy_eV": 3.29}, "agreement": {"on_the_sign": "they agree", "spread_eV": 0.24, "spread_as_percent_of_the_mean_size": 7}}, "explaining_quantities": {"about": "These are for the first supercell, and the charges that came out stable, except those whose energy is only an estimate. Each functional relaxes from the last one's structure, and stops once it's predicted to gain under 8 meV more (16 in r²SCAN, after its first step), so distances may be a few hundredths of an Å off its own minimum, or still the last one's. One k-point can split bonds that should be equal, by as much as 6% for a soft centre in a narrow gap, and so a splitting of that size doesn't show a real distortion. A guest's move off its site may be false too. Orbitals are Kohn–Sham ones at the supercell's one k-point, which misses the band edges, and count from that functional's own valence-band top with no correction for the cell's charge, so they aren't transition levels. The nearest atoms needn't all be bonded.", "host_band_edges_on_r²SCAN+rVV10's_structure_with_the_mean_potentials_aligned": {"r²SCAN+rVV10": {"valence_band_top_eV": 0.0, "conduction_band_bottom_eV": 1.15}, "HSE06": {"valence_band_top_eV": -0.25, "conduction_band_bottom_eV": 1.33}}, "host_static_permittivity_in_r²SCAN_principal_values": [5.4, 13.3, 13.3], "r²SCAN+rVV10": {"moments_and_shares": "within VASP's atomic spheres", "by_charge": {"+1": {"nearest_atoms_Å": {"S": [1.66], "W": [1.99, 2.45, 2.47]}, "largest_move_of_a_host_atom_Å": 0.98, "the_cell's_moment_μB": 0, "highest_filled_orbital": {"eV": -0.43, "percent_on_the_guest": 0}, "lowest_empty_orbital": {"eV": 0.79, "percent_on_the_guest": 5}}, "0": {"nearest_atoms_Å": {"S": [1.68], "W": [2.15, 2.15, 2.37]}, "largest_move_of_a_host_atom_Å": 1.06, "the_cell's_moment_μB": 1, "moment_on_the_guest_μB": 0.05, "highest_filled_orbital": {"eV": -0.33, "percent_on_the_guest": 0}, "lowest_empty_orbital": {"eV": 0.19, "percent_on_the_guest": 6}}, "-1": {"nearest_atoms_Å": {"S": [1.71], "W": [2.14, 2.15, 2.35]}, "largest_move_of_a_host_atom_Å": 1.07, "the_cell's_moment_μB": 0, "highest_filled_orbital": {"eV": 0.36, "percent_on_the_guest": 6}, "lowest_empty_orbital": {"eV": 1.4, "percent_on_the_guest": 3}}, "-2": {"is_settled": false, "nearest_atoms_Å": {"S": [1.72], "W": [2.18, 2.2, 2.25]}, "largest_move_of_a_host_atom_Å": 1.11, "the_cell's_moment_μB": 1, "moment_on_the_guest_μB": 0.02, "highest_filled_orbital": {"eV": 0.67, "percent_on_the_guest": 4}, "lowest_empty_orbital": {"eV": 1.15, "percent_on_the_guest": 3}}}}, "HSE06": {"moments_and_shares": "Hirshfeld's and Voronoi's, in our DFT code", "by_charge": {"+1": {"nearest_atoms_Å": {"S": [1.65], "W": [1.99, 2.46, 2.48]}, "largest_move_of_a_host_atom_Å": 0.97, "the_cell's_moment_μB": 0, "highest_filled_orbital": {"eV": -0.48, "percent_on_the_guest": 0}, "lowest_empty_orbital": {"eV": 1.2, "percent_on_the_guest": 9}}, "0": {"nearest_atoms_Å": {"S": [1.66], "W": [2.15, 2.15, 2.38]}, "largest_move_of_a_host_atom_Å": 1.06, "the_cell's_moment_μB": 1, "moment_on_the_guest_μB": 0.08, "highest_filled_orbital": {"eV": -0.38, "percent_on_the_guest": 1}, "lowest_empty_orbital": {"eV": 0.55, "percent_on_the_guest": 11}}, "-1": {"nearest_atoms_Å": {"S": [1.7], "W": [2.14, 2.15, 2.35]}, "largest_move_of_a_host_atom_Å": 1.07, "the_cell's_moment_μB": 0, "highest_filled_orbital": {"eV": 0.27, "percent_on_the_guest": 11}, "lowest_empty_orbital": {"eV": 1.89, "percent_on_the_guest": 5}}, "-2": {"is_settled": false, "nearest_atoms_Å": {"S": [1.71], "W": [2.18, 2.19, 2.25]}, "largest_move_of_a_host_atom_Å": 1.11, "the_cell's_moment_μB": 1, "moment_on_the_guest_μB": 0.04, "highest_filled_orbital": {"eV": 0.67, "percent_on_the_guest": 9}, "lowest_empty_orbital": {"eV": 1.64, "percent_on_the_guest": 6}}}}, "DD-RSH-CAM": {"moments_and_shares": "Hirshfeld's and Voronoi's, in our DFT code", "by_charge": {"+1": {"nearest_atoms_Å": {"S": [1.65], "W": [1.99, 2.46, 2.48]}, "largest_move_of_a_host_atom_Å": 0.98, "the_cell's_moment_μB": 0, "highest_filled_orbital": {"eV": -0.47, "percent_on_the_guest": 0}, "lowest_empty_orbital": {"eV": 1.26, "percent_on_the_guest": 8}}, "0": {"nearest_atoms_Å": {"S": [1.67], "W": [2.15, 2.15, 2.38]}, "largest_move_of_a_host_atom_Å": 1.06, "the_cell's_moment_μB": 1, "moment_on_the_guest_μB": 0.08, "highest_filled_orbital": {"eV": -0.36, "percent_on_the_guest": 1}, "lowest_empty_orbital": {"eV": 0.62, "percent_on_the_guest": 11}}, "-1": {"nearest_atoms_Å": {"S": [1.7], "W": [2.15, 2.15, 2.36]}, "largest_move_of_a_host_atom_Å": 1.07, "the_cell's_moment_μB": 0, "highest_filled_orbital": {"eV": 0.31, "percent_on_the_guest": 11}, "lowest_empty_orbital": {"eV": 1.92, "percent_on_the_guest": 5}}, "-2": {"is_settled": false, "no_atom_moved_in_this_functional": true, "nearest_atoms_Å": {"S": [1.71], "W": [2.18, 2.2, 2.25]}, "largest_move_of_a_host_atom_Å": 1.11, "the_cell's_moment_μB": 1, "moment_on_the_guest_μB": 0.05, "highest_filled_orbital": {"eV": 0.69, "percent_on_the_guest": 9}, "lowest_empty_orbital": {"eV": 1.66, "percent_on_the_guest": 7}}}}}, "structure": {"host": {"relaxed_in": "r²SCAN+rVV10", "relaxed_by": "our DFT code", "cell": {"a": 3.17, "c": 12.494}, "sites": [["W", "2c", "1/3", "2/3", 0.25], ["S", "4f", "1/3", "2/3", 0.6249]], "starting_structure": "a measured one from the Crystallography Open Database"}, "defect_in_r²SCAN+rVV10": {"supercell_vectors_Å": [[9.511, 0.0, 0.0], [4.756, 8.237, 0.0], [0.0, 0.0, 12.494]], "the_16_nearest_atoms_from_the_guest_by_charge_Å": {"+1": [["S", -1.14, 0.69, -0.98], ["W", 1.21, -0.69, 1.42], ["W", -2.09, -0.56, 1.14], ["W", -0.54, 2.13, 1.14], ["S", 1.1, -2.43, -0.26], ["S", 2.66, 0.28, -0.25], ["S", -0.53, 0.32, 2.77], ["S", -2.08, -2.45, -0.34], ["S", 1.09, 3.04, -0.35], ["W", -0.5, -3.36, 1.25], ["W", 2.67, 2.14, 1.26], ["S", 1.1, -0.62, -3.49], ["S", -3.81, 0.32, -0.31], ["S", -2.18, 3.16, -0.32], ["S", 1.06, -2.55, 2.91], ["S", 2.74, 0.36, 2.91]], "0": [["S", 0.0, 1.01, -1.33], ["W", 1.6, -0.64, 1.29], ["W", -1.61, -0.64, 1.28], ["W", -0.01, 2.12, 1.07], ["S", -0.01, 0.34, 2.77], ["S", 1.56, -2.4, -0.35], ["S", -1.58, -2.4, -0.34], ["S", 3.13, 0.29, -0.35], ["S", -3.15, 0.29, -0.35], ["S", 1.63, 3.12, -0.39], ["S", -1.66, 3.12, -0.4], ["W", 0.0, -3.35, 1.21], ["W", 3.17, 2.14, 1.17], ["W", -3.18, 2.14, 1.17], ["S", 1.57, -0.58, -3.67], ["S", -1.59, -0.59, -3.67]], "-1": [["S", 0.0, 0.97, -1.41], ["W", -1.61, -0.63, 1.27], ["W", 1.61, -0.64, 1.27], ["W", 0.0, 2.11, 1.04], ["S", 0.0, 0.34, 2.75], ["S", 1.57, -2.39, -0.37], ["S", -1.57, -2.39, -0.37], ["S", 3.12, 0.29, -0.37], ["S", -3.14, 0.29, -0.37], ["S", -1.64, 3.12, -0.42], ["W", 0.0, -3.34, 1.18], ["S", 1.63, 3.12, -0.42], ["W", -3.17, 2.14, 1.14], ["W", 3.17, 2.15, 1.14], ["S", -1.59, -2.48, 2.77], ["S", 1.58, -2.49, 2.77]], "-2, not settled": [["S", 0.02, 0.26, -1.7], ["W", -1.59, -0.83, 1.25], ["W", 1.6, -0.83, 1.25], ["W", 0.01, 1.9, 1.21], ["S", 0.0, 0.08, 2.8], ["S", -1.57, -2.62, -0.38], ["S", 1.58, -2.62, -0.37], ["S", -3.12, 0.06, -0.38], ["S", 3.13, 0.07, -0.38], ["S", -1.56, 2.8, -0.38], ["S", 1.57, 2.81, -0.38], ["W", 0.0, -3.57, 1.17], ["W", -3.16, 1.9, 1.16], ["W", 3.18, 1.91, 1.16], ["S", -1.58, -2.7, 2.75], ["S", 1.58, -2.7, 2.75]]}}}, "notes": {"on all the methods": ["Charges from +3 to −3 were calculated, in a supercell of 54 atoms whose images lie 9.5 Å apart. There, at one mean-value k-point, away from Γ, VASP relaxed 152 defect structures with PBEsol, and then, with r²SCAN+rVV10, the best at each charge that the defect held. A relaxation stops, often at its first step in the second functional, once it is predicted to gain under 4 meV more in the first or 8 meV in the second (16 after its first step), and that gain is counted. One that runs out of steps may have up to 50 meV left. The size correction (after Kumagai and Oba) uses a static permittivity of 5.4 to 13.3 by axis. That correction takes the crystal as uniform, and served for the search's comparisons of sites, structures and spins in PBEsol and r²SCAN+rVV10, and for relaxation energies. For the formation energies and levels it was then replaced, in each functional and supercell, by a like correction for a Gaussian charge in a stack of dielectric slabs, one for each layer, with 0.8 Å of vacuum between them and the same overall permittivities. That includes a dipole across the nearest gap between layers, whose size was matched to the far atoms' potentials. None of the tests against measurements used the slabs. Of the structures in PBEsol, 84 began from random places, at charges of +3, +2, +1, 0, −1, −2 and −3, and 14 of these came to no usable end. Where PBEsol left other forms near the best there, the lowest few were relaxed in r²SCAN+rVV10 too. Last, 15 in PBEsol began from the best structure of a nearby charge. That stage found no clearly lower state that is counted.", "Only its likeliest places and some random ones were calculated, so a lower one may have been missed.", "A guest that takes a host atom's site, and leaves that atom between the others, can count as this defect too, but the search often misses such forms. The values aren't compared with those of the two as separate defects, which may cost less.", "Only the nearest neighbours are listed, so longer bonds may be left out.", "Every value leaves out spin–orbit coupling, which in r²SCAN+rVV10 narrows the host's gap by 0.05 eV (4%).", "The host was relaxed with its symmetry kept. On a coarser k-mesh that both codes took, VASP's gap with the supercell's PAW files differs from our DFT code's in HSE06 by +0.033 eV (+2.1%), and in DD-RSH-CAM by +0.042 eV (+2.6%). The conduction-band bottom is set by our DFT code's gap, so depths below it from VASP's cells would change by as much against VASP's own.", "DD-RSH-CAM's share of exact exchange comes from the electronic permittivity in r²SCAN, and wasn't made self-consistent. Fitted to the screening in the random-phase approximation on r²SCAN's bands, its inverse range is 1.40 Å⁻¹.", "The search can still miss a lower structure. In 91 settled defects of a random sample, twelve further random starting structures at each charge that they held lowered the least energy at some Fermi level by over 0.1 eV in 11, in r²SCAN's first supercell. The median of those falls was 0.4 eV (17% of the gap), and the largest 1.9 eV. Counting unstable charges too, 27 of 424 states fell by over 0.1 eV. This record's values include no such further random structures.", "To scale any error here, 0.1 eV is 6.3% of this crystal's gap in HSE06. The tests and other runs of ours that the methods' notes cite mostly used earlier builds of the programs."], "on r²SCAN+rVV10": ["Aligned by the mean electrostatic potential, HSE06's valence-band top lies 0.25 eV below r²SCAN+rVV10's, and its conduction-band bottom 0.19 eV above r²SCAN+rVV10's, whose gap is 1.15 eV with the supercell's settings. Unless it is said below, a deep level stays put while those edges move, so its depth changes by that edge's shift.", "With r²SCAN+rVV10, VASP also relaxed the states that are stable or nearly so in a larger supercell, of 114 atoms whose images lie 13.8 Å apart, and corrected them likewise. That changed their energies by +0.07 eV at +3, −0.02 eV at +2, −0.03 eV at +1, −0.01 eV at 0, −0.01 eV at −1, −0.06 eV at −2 and −0.23 eV at −3. In that cell they and the perfect crystal were last relaxed with four k-points in place of one, which by itself changed their energies by up to 0.02 eV. The results include those changes, while the structures and the relaxation that follows a capture are the first cell's. Any other charge takes the change of the nearest one that was repeated. Counting from the valence-band top, the first cell alone gave (+1/0) at 0.35 eV; (0/−1) at 0.56 eV; (−1/−2) at 1.50 eV. Not all of that is settled.", "At a charge of +1, it has 1 S at 1.66 Å and 1 W at 1.99 Å, and one S atom has moved 1.0 Å away from it. At a charge of 0, with one unpaired electron and 70% of the atoms' spin on one S and two W, it has 1 S at 1.68 Å, and one S atom has moved 1.1 Å away from it. At a charge of −1, it has 1 S at 1.71 Å, and one S atom has moved 1.1 Å away from it. At a charge of −2, with one unpaired electron and 67% of the atoms' spin on one W and one S, it has 1 S at 1.72 Å, and one S atom has moved 1.1 Å away from it.", "At a charge of +3 it or the atoms near it can rearrange, but the best such structure that was found misses being stable by 0.31 eV where it comes nearest: it has 4 S at 1.98 Å.", "From its element at 0 K, whatever else that would form, it costs 0.20 eV less.", "At a charge of 0 the defect can capture an electron from the conduction-band bottom, which frees 1.02 eV. The atoms then move, by 0.6 amu^½ Å in mass-weighted distance, and give 0.05 eV to phonons, so the emission peaks at 0.97 eV. They relax too little within the cell for the phonons' energy to be told from noise, but by a classical estimate the band is 0.12 eV wide at half its height at 300 K. As it came, that energy is 73 meV, for a Huang–Rhys factor of 0.6, which is only for information. The two states' parabolas cross 5.1 eV up, which is the classical barrier to capture without light. Any error in HSE06's gap passes into these energies. With so little relaxation the barrier can't be told from noise either. In our tests of an earlier version of this method in GaN, emission peaks were 0.15 to 0.9 eV too low, or 4 to 26% of its gap.", "Each layer's mean position in its plane was held, since in a supercell one defect can make whole layers slide, as it couldn't in a large crystal.", "These further numbers aren't settled. At a charge of 0 the search for a trapped hole found one that is bound by 0.45 eV, but only 24% of it lies on its leading atom. The distortion that traps the hole costs 0.07 eV, so that its light would peak at 1.06 eV.", "At a charge of −2 the last electron lies on the host, is repelled by the defect, and is bound by less than the conduction-band bottom moves from r²SCAN to HSE06, so that charge isn't counted. Whether a charge more negative than −1 is stable isn't known, since that turns on an energy that this method can't give.", "These numbers aren't settled, and are only for information. With the Fermi level at the valence-band top, the formation energy came out at 5.93 eV at a charge of −2 and 7.57 eV at −3. Counted from the valence-band top, the runs put the level (−1/−2) at 1.45 eV.", "The size correction reaches 1.5 eV in the first supercell, so the energy at a charge of +3 is less sure. The charge 0 is stable by only 0.09 eV, which is within this method's error, so it may not be stable at all.", "The chemical potentials rest on energies at 0 K in r²SCAN+rVV10, by our DFT code, of the elements, the host and any competing phases, each relaxed within its symmetry and searched for lower magnetic states in small cells. Those phases were picked from lists of known and predicted crystals by earlier calculations and learned potentials' estimates, so one may have been missed. Unmeasured cells that seem to be only the host with a little of the guest weren't counted.", "The potentials depend on a compound of which our lists have no measured structure. If it isn't really so stable, the defect would usually cost less."], "on HSE06": ["Our DFT code then relaxed the perfect cell and eight of the defect's structures in HSE06, on the same lattice but without dispersion forces. The perfect cell's atoms moved by up to 0.01 Å, which gained 0.04 eV, and the defect's structures were given the same moves beforehand. The valence-band top and the gap of 1.59 eV are HSE06's by our DFT code for the crystal's own cell, whose atoms were relaxed likewise, but on a k-mesh and with its symmetry kept. That widened the gap by 0.01 eV.", "A charge of −2 isn't counted, since in r²SCAN the last carrier at −2 lies on the host, and is repelled by the defect.", "At each structure's end our DFT code searched for a lower electronic state, with the net spin free. The atoms were held in that search, so it can miss a state that is lower only once they have moved. For the states that count it found none more than 0.03 eV lower.", "With r²SCAN+rVV10, VASP also relaxed the states that are stable or nearly so in a larger supercell, of 114 atoms whose images lie 13.8 Å apart, and corrected them likewise. That changed their energies by +0.07 eV at +3, −0.02 eV at +2, −0.03 eV at +1, −0.01 eV at 0, −0.01 eV at −1, −0.06 eV at −2 and −0.23 eV at −3. In that cell they and the perfect crystal were last relaxed with four k-points in place of one, which by itself changed their energies by up to 0.02 eV. HSE06 wasn't run in that cell, and its energies at those charges are given the same changes. Any other charge takes the change of the nearest one that was repeated.", "As the Fermi level rises through the gap, the defect's charge seems to go from +1 to 0, then −1, then −2. (+1/0) lies 0.36 eV above the valence-band top and 1.23 eV below the conduction-band bottom. (0/−1) lies 0.44 eV above the valence-band top and 1.15 eV below the conduction-band bottom. (−1/−2) isn't settled, and came out 1.50 eV above the valence-band top and 0.09 eV below the conduction-band bottom.", "Counting from the valence-band top, the study from r²SCAN+rVV10's energies, in HSE06's gap of 1.58 eV on r²SCAN's structure, has (+1/0) at 0.38 eV; (0/−1) at 0.56 eV; (−1/−2) at 1.45 eV. Not all of that study's levels are settled.", "At a charge of +1, it has 1 S at 1.65 Å and 1 W at 1.99 Å, and one S atom has moved 1.0 Å away from it. At a charge of 0, with one unpaired electron and 68% of the atoms' spin on one S and two W, it has 1 S at 1.66 Å, and one S atom has moved 1.1 Å away from it. At a charge of −1, it has 1 S at 1.70 Å, and one S atom has moved 1.1 Å away from it. At a charge of −2, with one unpaired electron and 64% of the atoms' spin on one S and one W, it has 1 S at 1.71 Å, and one S atom has moved 1.1 Å away from it.", "At a charge of +3 it can rearrange, but the best such structure that was found misses being stable by 0.53 eV where it comes nearest: it has 4 S at 1.99 Å.", "The defect's own relaxation in HSE06 gained 0.01 eV at +3, 0.00 eV at +2, 0.01 eV at +1, 0.01 eV at 0, 0.01 eV at −1, 0.01 eV at −2 and 0.01 eV at −3.", "At a charge of 0 the defect can capture an electron from the conduction-band bottom, which frees 1.15 eV. The atoms then move, by 0.6 amu^½ Å in mass-weighted distance, and give 0.05 eV to phonons, so the emission peaks at 1.11 eV. They relax too little within the cell for the phonons' energy to be told from noise, but by a classical estimate the band is 0.11 eV wide at half its height at 300 K. As it came, that energy is 97 meV, for a Huang–Rhys factor of 0.5, which is only for information. The two states' parabolas cross 6.7 eV up, which is the classical barrier to capture without light. Any error in HSE06's gap passes into these energies. With so little relaxation the barrier can't be told from noise either. This hybrid's light, as it's calculated here, wasn't checked against measurement.", "Each layer's mean position in its plane was held, since in a supercell one defect can make whole layers slide, as it couldn't in a large crystal. That near the conduction-band bottom, and at so high a charge, (−1/−2) may not lie in the gap at all, given the error of the correction for the cell's size.", "The charge 0 is stable by only 0.04 eV, which is within this method's error, so it may not be stable at all.", "The search can miss holes that are trapped on separate anions, and the hybrid was given a further start for them only where its notes say so, on one choice of atoms. So a state with several holes may lie lower than any here, by some tenths of an eV or more, which would move or add levels on the valence band's side."], "on DD-RSH-CAM": ["Our DFT code then relaxed the perfect cell and eight of the defect's structures in DD-RSH-CAM, on the same lattice but without dispersion forces. The perfect cell's atoms moved by up to 0.01 Å, which gained 0.03 eV, and the defect's structures were given the same moves beforehand. The valence-band top and the gap of 1.62 eV are DD-RSH-CAM's by our DFT code for the crystal's own cell, whose atoms were relaxed likewise, but on a k-mesh and with its symmetry kept. That widened the gap by 0.01 eV. DD-RSH-CAM's share of exact exchange falls from 100% at short range to 9% at long range, which is the inverse of the crystal's electronic permittivity, and is half way between at 0.3 Å. Where a band edge is made of d levels whose shell isn't full, DD-RSH-CAM's gap can be far too wide: by 1 to 3 eV in the monoxides from MnO to NiO (Liu et al., 2020, J. Phys.: Condens. Matter 32, 015502). In our tests it is 0.7 eV too wide in TiO₂, whose shell is empty, and in LiCoO₂, whose cobalt has no moment, it is 6.5 eV where HSE06 gives 4.2.", "A charge of −2 isn't counted, since in r²SCAN the last carrier at −2 lies on the host, and is repelled by the defect.", "At each structure's end our DFT code searched for a lower electronic state, with the net spin free. The atoms were held in that search, so it can miss a state that is lower only once they have moved. For the states that count it found none more than 0.03 eV lower.", "With r²SCAN+rVV10, VASP also relaxed the states that are stable or nearly so in a larger supercell, of 114 atoms whose images lie 13.8 Å apart, and corrected them likewise. That changed their energies by +0.07 eV at +3, −0.02 eV at +2, −0.03 eV at +1, −0.01 eV at 0, −0.01 eV at −1, −0.06 eV at −2 and −0.23 eV at −3. In that cell they and the perfect crystal were last relaxed with four k-points in place of one, which by itself changed their energies by up to 0.02 eV. DD-RSH-CAM wasn't run in that cell, and its energies at those charges are given the same changes. Any other charge takes the change of the nearest one that was repeated.", "As the Fermi level rises through the gap, the defect's charge seems to go from +1 to 0, then −1, then −2. (+1/0) lies 0.41 eV above the valence-band top and 1.21 eV below the conduction-band bottom. (0/−1) lies 0.49 eV above the valence-band top and 1.12 eV below the conduction-band bottom. (−1/−2) isn't settled, and came out 1.51 eV above the valence-band top and 0.11 eV below the conduction-band bottom.", "Counting from the valence-band top, the study from r²SCAN+rVV10's energies, in HSE06's gap of 1.6 eV, has (+1/0) at 0.38 eV; (0/−1) at 0.56 eV; (−1/−2) at 1.45 eV. That puts (+1/0) 1.20 eV, (0/−1) 1.02 eV and (−1/−2) 0.13 eV below HSE06's conduction-band bottom. Not all of that study's levels are settled.", "At a charge of +1, it has 1 S at 1.65 Å and 1 W at 1.99 Å, and one S atom has moved 1.0 Å away from it. At a charge of 0, with one unpaired electron and 67% of the atoms' spin on one S and two W, it has 1 S at 1.67 Å, and one S atom has moved 1.1 Å away from it. At a charge of −1, it has 1 S at 1.70 Å, and one S atom has moved 1.1 Å away from it. At a charge of −2, with one unpaired electron and 64% of the atoms' spin on one S and one W, it has 1 S at 1.71 Å, and one S atom has moved 1.1 Å away from it.", "At a charge of +3 it can rearrange, but the best such structure that was found misses being stable by 0.42 eV where it comes nearest: it has 4 S at 1.99 Å.", "The defect's own relaxation in DD-RSH-CAM gained 0.00 eV at +3, 0.01 eV at +2, 0.01 eV at +1, 0.00 eV at 0, 0.01 eV at −1, 0.00 eV at −2 and 0.00 eV at −3.", "At a charge of 0 the defect can capture an electron from the conduction-band bottom, which frees 1.12 eV. The atoms then move, by 0.6 amu^½ Å in mass-weighted distance, and give 0.05 eV to phonons, so the emission peaks at 1.08 eV. They relax too little within the cell for the phonons' energy to be told from noise, but by a classical estimate the band is 0.12 eV wide at half its height at 300 K. As it came, that energy is 98 meV, for a Huang–Rhys factor of 0.5, which is only for information. The two states' parabolas cross 6.0 eV up, which is the classical barrier to capture without light. Any error in DD-RSH-CAM's gap passes into these energies. With so little relaxation the barrier can't be told from noise either. This hybrid's light, as it's calculated here, wasn't checked against measurement.", "Each layer's mean position in its plane was held, since in a supercell one defect can make whole layers slide, as it couldn't in a large crystal. That near the conduction-band bottom, and at so high a charge, (−1/−2) may not lie in the gap at all, given the error of the correction for the cell's size.", "The charge 0 is stable by only 0.04 eV, which is within this method's error, so it may not be stable at all.", "The search can miss holes that are trapped on separate anions, and the hybrid was given a further start for them only where its notes say so, on one choice of atoms. So a state with several holes may lie lower than any here, by some tenths of an eV or more, which would move or add levels on the valence band's side."]}, "run_times": ["HSE06 single point, with a search for lower states, in our DFT code (54 atoms): 13 s on one H200.", "HSE06 relaxation, with a search for lower states, in our DFT code (54 atoms): 10 s on one H200.", "HSE06 band edges of the host in our DFT code (6 atoms): 5 s on 16 vCPUs (AMD EPYC).", "HSE06 relaxation of the host's own cell in our DFT code (6 atoms): 15 s on 8 vCPUs (AMD EPYC).", "HSE06 band edges of the host in our DFT code (6 atoms): 19 s on 8 vCPUs (AMD EPYC).", "HSE06 relaxation, with a search for lower states, in our DFT code, 8 runs (55 atoms): 457 to 1,755 s each on 8 vCPUs (Intel Xeon).", "DD-RSH-CAM single point, with a search for lower states, in our DFT code (54 atoms): 27 s on one H200.", "DD-RSH-CAM relaxation, with a search for lower states, in our DFT code (54 atoms): 14 s on one H200.", "DD-RSH-CAM band edges of the host in our DFT code (6 atoms): 8 s on 16 vCPUs (AMD EPYC).", "DD-RSH-CAM relaxation of the host's own cell in our DFT code (6 atoms): 13 s on 8 vCPUs (AMD EPYC).", "DD-RSH-CAM band edges of the host in our DFT code (6 atoms): 12 s on 8 vCPUs (AMD EPYC).", "DD-RSH-CAM relaxation, with a search for lower states, in our DFT code, 8 runs (55 atoms): 264 to 1,310 s each on 8 vCPUs (AMD EPYC, Intel Xeon).", "HSE06 single point, with a search for lower states, in our DFT code (55 atoms): 189 s on 8 vCPUs (Intel Xeon).", "DD-RSH-CAM single point, with a search for lower states, in our DFT code (55 atoms): 299 s on 8 vCPUs (Intel Xeon).", "HSE06 single point of a reference in our DFT code (12 atoms): 13 s on 8 vCPUs (AMD EPYC).", "r²SCAN+rVV10 single point, with a search for lower states, in our DFT code, 5 runs (54 to 55 atoms): 26 to 183 s each on 8 vCPUs (AMD EPYC, Intel Xeon).", "r²SCAN+rVV10 single point of a reference in our DFT code (12 atoms): 3 s on 8 vCPUs (AMD EPYC).", "G₀W₀ of the host in our DFT code (6 atoms): 26 s on 16 vCPUs (Intel Xeon).", "G₀W₀ of a doped supercell in our DFT code, 2 runs (55 atoms): 68 s each on 16 vCPUs (Intel Xeon)."]}